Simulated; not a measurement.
{"formula": "Ni4IrZn5", "space_group": "P4/mmm", "property": "relaxed structure and formation energy", "method": {"name": "r²SCAN", "program": "dft", "known_error": "On alloys and other crystals with few anions or none in our tests, it missed measured formation enthalpies by 0.05 eV per atom and volumes by 1.5% on average. Its competing phases and elements may have used any of our builds. Put on one zero, their energies agreed within 0.13 meV per atom in nine of ten, but about one magnetic run in fifty ended in another state."}, "notes": ["A learned potential took the relaxation's first steps, and DFT finished it. No distortion of lower symmetry was looked for, except any that an order of spins or orbitals brings, so the crystal may be unstable against one.", "The values with spin–orbit coupling rest on a further run, with no atom moved. All the others leave it out.", "The hull is built from a list of measured and predicted phases of these elements, in the same method. Most of those were relaxed by a learned potential and then loosely by DFT, which in a few left the potential's cell as it was.", "In our tests the cohesive energies of 22 transition metals missed by 0.4 eV per atom on average, and a compound carries its elements' errors in proportion.", "The states at the Fermi level are averaged over about 0.1 eV.", "A label such as Ni1 counts that element's sites, in the structure's order.", "The formation energy is relative to ferromagnetic fcc Ni, fcc Ir and hcp Zn.", "Our list of phases has no other structure of this formula, so none was compared."], "structure": {"cell": {"a": 2.928, "c": 13.98}, "sites": [["Ni", "2g", 0, 0, 0.2088], ["Ni", "2g", 0, 0, 0.4027], ["Ir", "1a", 0, 0, 0], ["Zn", "1d", 0.5, 0.5, 0.5], ["Zn", "2h", 0.5, 0.5, 0.1099], ["Zn", "2h", 0.5, 0.5, 0.305]], "relaxed_in": "r²SCAN", "before_relaxation": {"source": "a calculated one from the Alexandria database", "space_group": "P4/mmm", "cell": {"a": 2.975, "c": 14.127}, "sites": [["Ni", "2g", 0, 0, 0.2083], ["Ni", "2g", 0, 0, 0.4026], ["Ir", "1a", 0, 0, 0], ["Zn", "1d", 0.5, 0.5, 0.5], ["Zn", "2h", 0.5, 0.5, 0.1093], ["Zn", "2h", 0.5, 0.5, 0.3049]]}}, "values": {"formation_energy_eV_per_atom": -0.241, "energy_above_hull_meV_per_atom": 14, "cohesive_energy_eV_per_atom": 3.55, "band_gap_eV": 0.0, "states_at_fermi_level_per_eV_per_atom": 0.41, "unenhanced_sommerfeld_coefficient_mJ_per_K2_per_mol_of_atoms": 0.96, "density_g_per_cm3": 10.45, "volume_Å3_per_atom": 11.98, "magnetic_order": "none", "formation_energy_with_spin_orbit_eV_per_atom": -0.239, "band_gap_with_spin_orbit_eV": 0.0, "states_at_fermi_level_with_spin_orbit_per_eV_per_atom": 0.41, "dimensions_of_bonding": 3, "is_polar": false, "nearest_neighbours_Å": {"Ni–Zn": 2.47, "Ir–Zn": 2.58}, "neighbours": {"Ni1": "8 Zn (4 at 2.47 and 4 at 2.49 Å), 5 Ni (1 at 2.71 and 4 at 2.93 Å) and 1 Ir at 2.92 Å", "Ni2": "8 Zn at 2.48 Å and 2 Ni at 2.71 and 2.72 Å", "Ir": "8 Zn at 2.58 Å, 2 Ni at 2.92 Å and 4 Ir at 2.93 Å", "Zn1": "8 Ni at 2.48 Å and 2 Zn at 2.73 Å", "Zn2": "4 Ni at 2.49 Å, 4 Ir at 2.58 Å and 5 Zn (1 at 2.73 and 4 at 2.93 Å)", "Zn3": "8 Ni (4 at 2.47 and 4 at 2.48 Å) and 2 Zn at 2.73 Å"}, "lowest_mixture_of_other_formulas": [{"formula": "NiZn", "space_group": "P4/mmm", "share_of_atoms": 0.6, "formation_energy_eV_per_atom": -0.254, "structure_is_from": "the Materials Project"}, {"formula": "NiIrZn2", "space_group": "P4/mmm", "share_of_atoms": 0.4, "formation_energy_eV_per_atom": -0.256, "structure_is_from": "Alexandria"}], "energy_above_that_mixture_meV_per_atom": 14}, "notes_on_the_results": {"notes": ["The relaxed crystal is itself among the listed phases, one from Alexandria.", "No lower state came from starting with parallel or opposed spins."]}, "run_times": {"relaxation_and_ground_state": ["The learned potential PET-OMat, first guess at the structure, which DFT may not use (10 atoms): 12 s on 4 vCPUs (Intel Xeon).", "r²SCAN single point, 11 runs: from 5 s (10 atoms, 288 k-points, light settings) to 22 s (20 atoms, 144 k-points, spin-polarised, light settings) on 4 vCPUs, summing to 2.5 min.", "r²SCAN relaxation (10 atoms, 324 k-points, 5 steps): 11 s on 4 vCPUs (AMD EPYC).", "r²SCAN single point with band energies (10 atoms, 507 k-points, bands at 198 k-points): 14 s on 16 vCPUs (Intel Xeon).", "r²SCAN single point with density of states (10 atoms, 200 k-points, 1,600-point k-mesh for the density of states): 11 s on 4 vCPUs (AMD EPYC).", "r²SCAN+SOC single point with density of states (10 atoms, 200 k-points, 1,600-point k-mesh for the density of states): 31 s on 16 vCPUs (Intel Xeon).", "Together these used 24 vCPU-minutes."]}}